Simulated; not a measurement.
{"formula": "Sr3ZnBi", "space_group": "C2/m", "property": "electric field gradients and quadrupole couplings", "method": {"name": "r²SCAN+rVV10", "program": "dft", "known_error": "These runs use the DFT code's usual PAW data, as the ground state did."}, "notes": ["Spin–orbit coupling is left out, which can move the gradients at and beside Bi. In our tests it moved some heavy elements' by next to nothing, and Bi's in Bi₂Se₃ by over half.", "The gradients are those of the magnetic state, whose order, uneven filling of the orbitals or slight distortion can give a site a gradient or an asymmetry that the structure's symmetry forbids. Where it makes a site's atoms differ, the largest is given. An NQR line leaves out the hyperfine field of that order, which would split it."], "caution": "Some of these results are doubtful; see the notes after them.", "structure": {"cell": {"a": 17.623, "b": 4.551, "c": 9.396, "beta": 93.22}, "sites": [["Sr", "4i", 0.0455, 0, 0.1759], ["Sr", "4i", 0.2425, 0, 0.8155], ["Sr", "4i", 0.3932, 0, 0.4336], ["Zn", "4i", 0.2186, 0, 0.4572], ["Bi", "4i", 0.389, 0, 0.0716]], "relaxed_in": "r²SCAN+rVV10", "starting_structure": "a calculated one from the Alexandria database"}, "values": {"sites": {"Sr1": {"Vzz_1e21_V_per_m2": 1.62, "asymmetry": 0.45, "isotope": "87Sr", "quadrupole_coupling_size_MHz": 11.9, "highest_NQR_line_MHz": 1.96}, "Sr2": {"Vzz_1e21_V_per_m2": -2.61, "asymmetry": 0.42, "isotope": "87Sr", "quadrupole_coupling_size_MHz": 19.3, "highest_NQR_line_MHz": 3.16}, "Sr3": {"Vzz_1e21_V_per_m2": -2.01, "asymmetry": 0.35, "isotope": "87Sr", "quadrupole_coupling_size_MHz": 14.8, "highest_NQR_line_MHz": 2.44}, "Zn": {"Vzz_1e21_V_per_m2": 3.0, "asymmetry": 0.75, "isotope": "67Zn", "quadrupole_coupling_size_MHz": 8.85, "highest_NQR_line_MHz": 2.44}, "Bi": {"Vzz_1e21_V_per_m2": 13.7, "asymmetry": 0.52, "Vzz_axis": "towards a neighbouring Sr", "isotope": "209Bi", "quadrupole_coupling_size_MHz": 140, "highest_NQR_line_MHz": 22.8}}}, "ground_state": {"method": "r²SCAN+rVV10", "program": "dft", "energy_above_hull_meV_per_atom": 95, "magnetic_order": "antiferromagnetic"}, "notes_on_the_results": {"notes": ["The gradients are for atoms at rest. Vzz is the tensor's principal value of largest size. A coupling is the size of eQVzz/h, for the isotope's tabulated quadrupole moment Q (Stone, IAEA, INDC(NDS)-0833, 2021, and for Bi arXiv:2503.19488). A site's number counts its element's sites in the structure's order.", "At Sr1, Sr2, Sr3 and Zn, a coarser mesh of k-points may change the gradient by up to a quarter, or by 0.04 × 10²¹ V/m² where it is small.", "The remaining notes are on the crystal's structure and ground state.", "Only some starts reach its moments, and DFT often gives such a metal moments that the real one lacks, so this one's may not be real."]}, "run_times": {"this_property": ["r²SCAN+rVV10 single point with electric field gradients (10 atoms, 1,080 k-points, spin-polarised): 12 min on 16 vCPUs (Intel Xeon).", "r²SCAN+rVV10 single point with electric field gradients on a coarser k-mesh as a check (10 atoms, 540 k-points, spin-polarised): 2.1 min on 16 vCPUs (Intel Xeon).", "Together these used 3.9 vCPU-hours."]}}